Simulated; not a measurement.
{"formula": "GeSi", "space_group": "F-43m", "property": "a dopant's or impurity's charge states, levels and formation energy", "of": {"defect": "Sn on Ge's site"}, "series": ["Guests on Ge's site in GeSi (F-43m)", "Sn on Ge's site in different crystals"], "results": {"r²SCAN": {"method": {"name": "r²SCAN supercell at one k-point, searched from several starting structures in PBEsol, corrected for its size, and set against HSE06's band edges, with the energies of the states that are stable or nearly so from a larger supercell of 128 atoms at four k-points", "program": "VASP 6.6.1 for the supercells and the alignment of the band edges, and our DFT code for the host's permittivities, gap in HSE06 and competing phases, with our own scripts for the search, the relaxations and the size correction", "known_error": "As it's run here, against 16 measured levels of s and p elements on a site (12 in Si or Ge), this method was 0.09 eV off on average, or 7% of the gap (34% at worst), where guessing mid-gap is 31% off. That passed our mark. It gave no value for 2 more. The tests of the method as it's run here weren't blind: the calculation, and our rules for which values count, were refined after results on those cases had been seen, though nothing was fitted to them. Formation energies were checked only for 8 interstitial 3d metals in Si, and were 0.43 eV (16%) from measured ones on average, and mostly too low.", "formation_energies": "They are VASP's, all shifted by under 0.01 eV, which is our DFT code's difference from it on single points at a charge of 0, each with its own elements. That is because VASP's PAW files here are lighter."}, "values": {"host_band_gap_in_HSE06_eV": 1.09, "stable_charges": [0], "transition_levels": [], "formation_energy_with_fermi_level_at_valence_band_top_eV": {"0": 0.56}, "formation_energy_with_fermi_level_in_mid_gap_eV": 0.56, "growth_for_these_energies": {"favours_the_defect": "most", "chemical_potentials_from_elements_at_0_K_eV": {"Sn": 0.0, "Ge": 0.0}, "in_equilibrium_with": ["the phases into which the crystal would decompose, in its place", "elemental Ge", "elemental Sn"]}}, "bader_charges": {"method": "Bader's partition of r²SCAN's density in our DFT code, on VASP's structures and spins, in units of e. They are usually much smaller than formal charges.", "by_the_cell's_charge": {"0": {"guest": 0.17, "atom_that_it_replaces": -0.34, "nearest_neighbours": [{"element": "Si", "count": 4, "mean_charge": 0.22, "in_the_perfect_crystal": 0.34}]}}}, "second_code": {"method": "Our DFT code repeated the stable states in r²SCAN as single points on VASP's structures and spins, with its own PAW files and its own energies of the elements. It then searched each for a lower electronic state, with the spin free and the atoms held. The structures, the band edges, any change in a larger supercell and any hydrogen-like estimate are taken from the first calculation, so those aren't checked.", "formation_energy_from_the_elements_in_mid_gap": {"VASP_eV": 0.56, "dft_eV": 0.56, "difference_as_percent": 0.7}, "search_by_charge": {"0": "It found no state more than 0.05 eV lower."}}}, "HSE06": {"method": {"name": "HSE06 supercell at one k-point, with the atoms relaxed from where r²SCAN left them after a search in PBEsol, and corrected for its size, with r²SCAN's changes of energy in a larger supercell of 128 atoms at four k-points", "program": "Our DFT code, after the semilocal runs in VASP 6.6.1, with our own scripts for the search, the relaxations and the size correction", "known_error": "As it's run here, against 18 measured levels of s and p elements on a site (13 in Si or Ge), this method was 0.08 eV off on average, or 9% of the gap (36% at worst), and mostly too high, where guessing mid-gap is 32% off. That passed our mark. The tests of the method as it's run here weren't blind: the calculation, and our rules for which values count, were refined after results on those cases had been seen, though nothing was fitted to them."}, "values": {"host_band_gap_eV": 1.09, "stable_charges": [0], "transition_levels": []}}, "DD-RSH-CAM": {"method": {"name": "DD-RSH-CAM supercell at one k-point, with the atoms relaxed from where r²SCAN left them after a search in PBEsol, and corrected for its size, with r²SCAN's changes of energy in a larger supercell of 128 atoms at four k-points", "program": "Our DFT code, after the semilocal runs in VASP 6.6.1, with our own scripts for the search, the relaxations and the size correction", "known_error": "As it's run here, against 16 measured levels of s and p elements on a site (13 in Si or Ge), this method was 0.10 eV off on average, or 10% of the gap (42% at worst), and mostly too high, where guessing mid-gap is 31% off. That passed our mark. It gave no value for 2 more. The tests of the method as it's run here weren't blind: the calculation, and our rules for which values count, were refined after results on those cases had been seen, though nothing was fitted to them."}, "values": {"host_band_gap_eV": 1.01, "stable_charges": [0], "transition_levels": []}}}, "agreement": "The functionals r²SCAN, HSE06 and DD-RSH-CAM agree that this defect stays neutral, with no donor or acceptor level. These results aren't independent: the hybrids start from r²SCAN's structures and spins, or from each other's, and try no other charge, and r²SCAN takes HSE06's band edges.", "formation_energy_from_the_elements_in_mid_gap": {"about": "The guest comes from its element at 0 K, and any atom that it replaces returns to its own, so no compound limits their chemical potentials. The Fermi level is in the middle of HSE06's gap, and each method has its own lowest charge there. The elements have r²SCAN's structures and magnetic orders in each method, but for weak moments and moves worth under 0.05 eV, and any change that r²SCAN found in a larger supercell is added in each. Unless it's noted otherwise, the r²SCAN and rev-vdW-DF2 values are VASP's, shifted by our DFT code's difference from it on single points in r²SCAN. The HSE06 value comes from the same code and supercells as its levels, with no dispersion forces. The rev-vdW-DF2 value comes from single points in VASP on r²SCAN's structures and spins, at each charge within 0.5 eV of the lowest in r²SCAN. HSE06's and rev-vdW-DF2's formation energies haven't been checked against measurements.", "r²SCAN": {"program": "VASP, shifted towards our DFT code", "charge": 0, "energy_eV": 0.56}, "HSE06": {"program": "our DFT code", "charge": 0, "energy_eV": 0.55, "by_charge_with_fermi_level_at_valence_band_top_eV": {"0": 0.55}}, "rev-vdW-DF2": {"program": "VASP, shifted towards our DFT code", "charge": 0, "energy_eV": 0.61}, "agreement": {"on_the_sign": "they agree", "spread_eV": 0.06, "spread_as_percent_of_the_mean_size": 10}}, "explaining_quantities": {"about": "These are for the first supercell, and the charges that came out stable, except those whose energy is only an estimate. Each functional relaxes from the last one's structure, and stops once it's predicted to gain under 8 meV more (16 in r²SCAN, after its first step), so distances may be a few hundredths of an Å off its own minimum, or still the last one's. One k-point can split bonds that should be equal, by as much as 6% for a soft centre in a narrow gap, and so a splitting of that size doesn't show a real distortion. A guest's move off its site may be false too. Orbitals are Kohn–Sham ones at the supercell's one k-point, which misses the band edges, and count from that functional's own valence-band top with no correction for the cell's charge, so they aren't transition levels. The nearest atoms needn't all be bonded.", "host_band_edges_on_r²SCAN's_structure_with_the_mean_potentials_aligned": {"r²SCAN": {"valence_band_top_eV": 0.0, "conduction_band_bottom_eV": 0.78}, "HSE06": {"valence_band_top_eV": -0.21, "conduction_band_bottom_eV": 0.89}}, "host_static_permittivity_in_r²SCAN_principal_values": [13.0, 13.0, 13.0], "r²SCAN": {"moments_and_shares": "within VASP's atomic spheres", "nearest_atoms_of_the_replaced_atom_Å": {"Si": [2.4, 2.4, 2.41, 2.4]}, "by_charge": {"0": {"no_atom_moved_in_this_functional": true, "nearest_atoms_Å": {"Si": [2.52, 2.52, 2.53, 2.53]}, "guest_off_its_site_Å": 0.01, "largest_move_of_a_host_atom_Å": 0.13, "the_cell's_moment_μB": 0, "highest_filled_orbital": {"eV": -0.15, "percent_on_the_guest": 4}, "lowest_empty_orbital": {"eV": 1.2, "percent_on_the_guest": 2}}}}, "HSE06": {"moments_and_shares": "Hirshfeld's and Voronoi's, in our DFT code", "nearest_atoms_of_the_replaced_atom_Å": {"Si": [2.4, 2.4, 2.41, 2.4]}, "by_charge": {"0": {"no_atom_moved_in_this_functional": true, "nearest_atoms_Å": {"Si": [2.52, 2.52, 2.53, 2.53]}, "guest_off_its_site_Å": 0.01, "largest_move_of_a_host_atom_Å": 0.13, "the_cell's_moment_μB": 0, "highest_filled_orbital": {"eV": -0.23, "percent_on_the_guest": 3}, "lowest_empty_orbital": {"eV": 1.54, "percent_on_the_guest": 1}}}}, "DD-RSH-CAM": {"moments_and_shares": "Hirshfeld's and Voronoi's, in our DFT code", "nearest_atoms_of_the_replaced_atom_Å": {"Si": [2.4, 2.4, 2.41, 2.4]}, "by_charge": {"0": {"no_atom_moved_in_this_functional": true, "nearest_atoms_Å": {"Si": [2.52, 2.52, 2.53, 2.53]}, "guest_off_its_site_Å": 0.01, "largest_move_of_a_host_atom_Å": 0.13, "the_cell's_moment_μB": 0, "highest_filled_orbital": {"eV": -0.2, "percent_on_the_guest": 3}, "lowest_empty_orbital": {"eV": 1.44, "percent_on_the_guest": 1}}}}}, "structure": {"host": {"relaxed_in": "r²SCAN", "relaxed_by": "our DFT code", "cell": {"a": 5.547}, "sites": [["Ge", "4a", 0, 0, 0], ["Si", "4c", 0.25, 0.25, 0.25]], "starting_structure": "a calculated one from the Materials Project"}, "defect_in_r²SCAN": {"supercell_vectors_Å": [[-8.32, 0.0, 8.32], [0.0, 8.32, 8.32], [-8.32, 8.32, 0.0]], "the_16_nearest_atoms_from_the_guest_by_charge_Å": {"0": [["Si", 1.45, -1.46, -1.45], ["Si", -1.45, -1.46, 1.46], ["Si", -1.46, 1.45, -1.46], ["Si", 1.46, 1.45, 1.46], ["Ge", -2.79, 2.78, 0.0], ["Ge", 0.0, 2.78, -2.79], ["Ge", 0.0, 2.78, 2.79], ["Ge", 2.79, 2.78, 0.0], ["Ge", -2.79, -0.02, -2.79], ["Ge", -2.79, -0.01, 2.79], ["Ge", 2.79, -0.01, -2.79], ["Ge", 2.79, -0.02, 2.79], ["Ge", -2.78, -2.8, 0.0], ["Ge", 0.0, -2.8, -2.79], ["Ge", 2.79, -2.8, 0.01], ["Ge", 0.01, -2.8, 2.79]]}}}, "notes": {"on all the methods": ["Charges from +2 to −2 were calculated, in a supercell of 54 atoms whose images lie 11.8 Å apart. There, at one mean-value k-point, away from Γ, VASP relaxed 19 defect structures with PBEsol, and then, with r²SCAN, the best at each charge that the defect held. A relaxation stops, often at its first step in the second functional, once it is predicted to gain under 4 meV more in the first or 8 meV in the second (16 after its first step), and that gain is counted. One that runs out of steps may have up to 50 meV left. The size correction (after Kumagai and Oba) uses a static permittivity of 13.0. Of the structures in PBEsol, 4 began from random distortions, at a charge of 0. Where PBEsol left other forms near the best there, the lowest few were relaxed in r²SCAN too. That stage found no clearly lower state that is counted.", "At a charge of 0, it has 4 Si at 2.53 Å, where Ge had 4 Si at 2.40 Å.", "An electron that might trap itself beside it wasn't sought.", "Only the nearest neighbours are listed, so longer bonds may be left out.", "Every value leaves out spin–orbit coupling, which in r²SCAN narrows the host's gap by 0.06 eV (7%).", "The host was relaxed with its symmetry kept. On a coarser k-mesh that both codes took, VASP's gap with the supercell's PAW files differs from our DFT code's in HSE06 by +0.009 eV (+0.9%), and in DD-RSH-CAM by +0.058 eV (+5.8%). The conduction-band bottom is set by our DFT code's gap, so depths below it from VASP's cells would change by as much against VASP's own.", "DD-RSH-CAM's share of exact exchange comes from the electronic permittivity in r²SCAN, and wasn't made self-consistent. Fitted to the screening in the random-phase approximation on r²SCAN's bands, its inverse range is 1.22 Å⁻¹.", "The search can still miss a lower structure. In 91 settled defects of a random sample, twelve further random starting structures at each charge that they held lowered the least energy at some Fermi level by over 0.1 eV in 11, in r²SCAN's first supercell. The median of those falls was 0.4 eV (17% of the gap), and the largest 1.9 eV. Counting unstable charges too, 27 of 424 states fell by over 0.1 eV. This record's values include no such further random structures.", "To scale any error here, 0.1 eV is 9.1% of this crystal's gap in HSE06. The tests and other runs of ours that the methods' notes cite mostly used earlier builds of the programs."], "on r²SCAN": ["Aligned by the mean electrostatic potential, HSE06's valence-band top lies 0.21 eV below r²SCAN's, and its conduction-band bottom 0.11 eV above r²SCAN's, whose gap is 0.78 eV with the supercell's settings. Unless it is said below, a deep level stays put while those edges move, so its depth changes by that edge's shift.", "With r²SCAN, VASP also relaxed the states that are stable or nearly so in a larger supercell, of 128 atoms whose images lie 15.7 Å apart, and corrected them likewise. That changed their energies by −0.04 eV at 0. In that cell they and the perfect crystal were last relaxed with four k-points in place of one, which by itself changed their energies by up to 0.01 eV. The results include those changes, while the structures are the first cell's. Any other charge takes the change of the nearest one that was repeated. Counting from the valence-band top, the first cell alone gave no level in the gap.", "The defect is neutral at every Fermi level, with no level in the gap.", "These energies put the crystal 14 meV per atom above its competing phases of other formulas, which is within the functional's error, so it is taken as level with them, which narrows the chemical potentials' range or fixes them.", "The chemical potentials rest on energies at 0 K in r²SCAN, by our DFT code, of the elements, the host and any competing phases, each relaxed within its symmetry and searched for lower magnetic states in small cells. Those phases were picked from lists of known and predicted crystals by earlier calculations and learned potentials' estimates, so one may have been missed. Unmeasured cells that seem to be only the host with a little of the guest weren't counted."], "on HSE06": ["Our DFT code then relaxed the perfect cell and one of the defect's structures in HSE06, on the same lattice. The perfect cell's atoms hardly moved. The valence-band top is the perfect cell's highest level, moved by HSE06's step from its k-point to the true top, and the gap of 1.1 eV is HSE06's by our DFT code.", "At each structure's end our DFT code searched for a lower electronic state, with the net spin free. The atoms were held in that search, so it can miss a state that is lower only once they have moved. For the states that count it found none more than 0.03 eV lower.", "With r²SCAN, VASP also relaxed the states that are stable or nearly so in a larger supercell, of 128 atoms whose images lie 15.7 Å apart, and corrected them likewise. That changed their energies by −0.04 eV at 0. In that cell they and the perfect crystal were last relaxed with four k-points in place of one, which by itself changed their energies by up to 0.01 eV. HSE06 wasn't run in that cell, and its energies at those charges are given the same changes. Any other charge takes the change of the nearest one that was repeated.", "The defect is neutral at every Fermi level, with no level found in the gap. No positive state was found to be stable in the gap. No negative state was found to be stable in the gap.", "Counting from the valence-band top, the study from r²SCAN's energies, in the same gap, has no level in the gap.", "The defect's own relaxation in HSE06 gained 0.00 eV at 0."], "on DD-RSH-CAM": ["Our DFT code then relaxed the perfect cell and one of the defect's structures in DD-RSH-CAM, on the same lattice. The perfect cell's atoms hardly moved. The valence-band top is the perfect cell's highest level, moved by DD-RSH-CAM's step from its k-point to the true top, and the gap of 1.0 eV is DD-RSH-CAM's by our DFT code. DD-RSH-CAM's share of exact exchange falls from 100% at short range to 8% at long range, which is the inverse of the crystal's electronic permittivity, and is half way between at 0.4 Å.", "At each structure's end our DFT code searched for a lower electronic state, with the net spin free. The atoms were held in that search, so it can miss a state that is lower only once they have moved. For the states that count it found none more than 0.03 eV lower.", "With r²SCAN, VASP also relaxed the states that are stable or nearly so in a larger supercell, of 128 atoms whose images lie 15.7 Å apart, and corrected them likewise. That changed their energies by −0.04 eV at 0. In that cell they and the perfect crystal were last relaxed with four k-points in place of one, which by itself changed their energies by up to 0.01 eV. DD-RSH-CAM wasn't run in that cell, and its energies at those charges are given the same changes. Any other charge takes the change of the nearest one that was repeated.", "The defect is neutral at every Fermi level, with no level found in the gap. No positive state was found to be stable in the gap. No negative state was found to be stable in the gap.", "Counting from the valence-band top, the study from r²SCAN's energies, in HSE06's gap of 1.1 eV, has no level in the gap.", "The defect's own relaxation in DD-RSH-CAM gained 0.00 eV at 0."]}, "run_times": ["HSE06 single point, with a search for lower states, in our DFT code (54 atoms): 113 s on 8 vCPUs (AMD EPYC).", "HSE06 relaxation, with a search for lower states, in our DFT code, 2 runs (54 atoms): 66 to 170 s each on 8 vCPUs (AMD EPYC).", "HSE06 band edges of the host in our DFT code (2 atoms): 5 s on 16 vCPUs (AMD EPYC).", "DD-RSH-CAM single point, with a search for lower states, in our DFT code (54 atoms): 104 s on 8 vCPUs (AMD EPYC).", "DD-RSH-CAM relaxation, with a search for lower states, in our DFT code, 2 runs (54 atoms): 64 to 188 s each on 8 vCPUs (AMD EPYC, Intel Xeon).", "DD-RSH-CAM band edges of the host in our DFT code (2 atoms): 7 s on 16 vCPUs (AMD EPYC).", "HSE06 single point of a reference in our DFT code, 2 runs (2 atoms): 12 to 16 s each on 8 vCPUs (AMD EPYC).", "r²SCAN single point, with a search for lower states, in our DFT code, 2 runs (54 atoms): 35 to 49 s each on 8 vCPUs (AMD EPYC).", "r²SCAN single point of a reference in our DFT code, 2 runs (2 atoms): 4 to 5 s each on 8 vCPUs (AMD EPYC)."]}